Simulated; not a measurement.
{"formula": "Rb2CuCl4·2H2O", "space_group": "P4_2/mnm", "property": "orbital make-up of the electronic states", "method": {"name": "r²SCAN+U (U = 3 eV on Cu), with Löwdin's projections of the states", "program": "our DFT code", "known_error": "In our tests on eleven compounds of Cr to Ni, VASP's U, which acts on other orbitals than our DFT code's, gave the d states 1 to 9 points more of the valence edge, in one made the lowest empty state another band's, and moved the d states' centre up by up to 0.4 eV and the anion's p down by up to 0.6 in the five where those were compared, while another choice of orbitals often changes a share by 10 to 60% of itself."}, "notes": ["Our DFT code projects the states on free atoms' orbitals, made orthogonal by Löwdin's method, and our own script averages over energy, so counts and shares are approximate.", "A shell's centre is the mean energy of the middle 80% of its filled states, over all its element's atoms, and its marks are the means around their 10% and 90% points. Its count includes its share of the bonds, so a formally empty shell has one too.", "What a shell has below the lowest energy that is counted, as in the 2s bands of N, O and F, is left out, so its count can be short.", "Energies are from the valence-band top, and states are counted down to −12 eV, or −17 for Rb 4p. A shell may have gaps between its marks, so its centre is a mean and needn't be a level. Weight in a distant band can pull a mark far out, and the centre too.", "The U lowers the filled states of the shell that it acts on and raises the empty ones, so these figures depend on its size.", "The shares of the highest filled and the lowest empty state are means over any states that are degenerate with them. Those within 0.3 eV can differ, since a flatter band nearby can outweigh that state.", "The rest of the states lies in shells that aren't named, such as most elements' outer s, or in no orbital, as between the atoms. Most metals' empty p shells aren't projected on, so their neighbours' counts and shares take in part of that weight.", "These states are calculated without spin–orbit coupling, which would split Rb 4p.", "The remaining notes are on the crystal's structure and ground state.", "In our tests on five chlorides and bromides, the gap in r²SCAN with a U was up to 1.5 eV too narrow.", "r²SCAN+U can choose the wrong magnetic order, or give one to a crystal that really has none."], "caution": "The crystal's structure or ground state is in some doubt; see the notes after the results.", "structure": {"cell": {"a": 7.612, "c": 8.028}, "sites": [["Rb", "4d", 0, 0.5, 0.25], ["Cu", "2a", 0, 0, 0], ["O", "4e", 0, 0, 0.2445], ["H", "8j", 0.0738, 0.0738, 0.3165], ["Cl", "4f", 0.2104, 0.2104, 0], ["Cl", "4g", 0.2828, 0.7172, 0]], "relaxed_in": "r²SCAN+U (U = 3 eV on Cu)", "starting_structure": "a measured one from the Crystallography Open Database"}, "values": {"filled_shells": {"Rb 4p": {"electrons_per_atom": 6.0, "centre_eV": -8.78, "lower_mark_eV": -8.9, "upper_mark_eV": -8.7}, "Cu 3d": {"electrons_per_atom": 9.2, "centre_eV": -3.44, "lower_mark_eV": -5.0, "upper_mark_eV": -1.5}, "O 2p": {"electrons_per_atom": 5.1, "centre_eV": -4.77, "lower_mark_eV": -8.0, "upper_mark_eV": -1.3}, "H 1s": {"electrons_per_atom": 0.4, "centre_eV": -7.32, "lower_mark_eV": -8.1, "upper_mark_eV": -2.9}, "Cl 3p": {"electrons_per_atom": 5.7, "centre_eV": -1.11, "lower_mark_eV": -2.5, "upper_mark_eV": -0.5}}, "shares_within_0.3_eV_of_the_valence_band_top_percent": {"Cl 3p": 78, "Cu 3d": 11, "O 2p": 8, "the rest": 2}, "shares_within_0.3_eV_of_the_conduction_band_bottom_percent": {"Cu 3d": 64, "Cl 3p": 22, "O 2p": 8, "H 1s": 1, "the rest": 5}, "shares_of_the_highest_filled_state_percent": {"Cl 3p": 80, "Cu 3d": 11, "O 2p": 8, "the rest": 1}, "shares_of_the_lowest_empty_state_percent": {"Cu 3d": 66, "Cl 3p": 20, "O 2p": 8, "H 1s": 1, "the rest": 5}, "other_spins_edge_below_the_valence_band_top_eV": 0.35, "other_spins_edge_above_the_conduction_band_bottom_eV": 3.35, "top_and_bottom_have_opposite_spins": true}, "ground_state": {"method": "r²SCAN+U", "program": "our DFT code", "energy_above_hull_meV_per_atom": 1, "magnetic_order": "ferromagnetic", "kind_of_order_is_decided_in_this_method": false}, "notes_on_the_results": {"notes": ["The highest energy at which Rb 4p holds most of the states is −8.58 eV, and the next band begins 0.45 eV above that.", "The remaining notes are on the crystal's structure and ground state.", "The magnetic order is undecided, since the lowest states are too close to rank with confidence.", "The gap depends on the order: in r²SCAN+U and on the same k-points, another state, with opposed spins and no net moment, has a gap that is 0.11 eV wider.", "The electrons with a U may settle in several states, and this is the lowest that a search found in this cell."]}, "run_times": {"this_property": ["Our DFT code, r²SCAN+U single point with density of states (26 atoms, 48 k-points, 448-point k-mesh for the density of states, spin-polarised): 44 s on 16 vCPUs (AMD EPYC)."]}}